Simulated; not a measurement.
{"subject": "A step of wet etching: the Si–N bond of Si(NH₂)(OH)₂–N(SiH₃)₂, attacked in water by H₃O⁺ (hydrolysis), with 3 further water molecules", "context": "The cluster is a free molecule that stands for one site of silicon nitride, with no lattice to hold it. The etchant is met in acid baths. Clusters and etchants are crossed systematically, so this needn't be a workable etch, and one step's rate isn't a film's etch rate.", "cluster_smiles": "N[Si:1](O)(O)[N:2]([SiH3])[SiH3]", "etchant_smiles": "[OH3+:3]", "numbered_atoms": "1 is the centre, 2 leaves it, and 3 or an atom like it attacks. Protons on N, O, S and halogens are free to move, so the names are of the starting forms.", "total_charge": 1, "method": {"search": "A learned potential (OrbMol-v2), with a correction for the solvent that we fitted to DFT, searched at random for the complexes, intermediates and saddles, with protons passing directly or by way of the other molecules. It kept only paths on which the named etchant breaks the named bond, though a water may bind the centre too, and which leave the cluster's other bonds whole. So an attack by another of the molecules, on another bond or on a capping group may be faster. Most of that search ran on a quicker network that we taught to copy the potential, which then refined the lowest. All structures are closed shells, so no path by way of radicals, or of the solid's own electrons and holes, was searched.", "structures_and_vibrations": "B3LYP-D4 in PySCF, in a C-PCM continuum of water with SMD's radii (but at least 2 Å for metals), then converged the lowest candidates, followed each saddle downhill to both its ends by relaxations in short steps, and gave the vibrations, by differences of its forces. Its basis is def2-SVP on H to F, and def2-TZVP on heavier atoms without the main groups' f functions, with diffuse functions on N, chalcogens and halogens. Every structure, vibration and energy here is from DFT or beyond. ", "energies": "Final energies are single points by PySCF, in the def2-TZVPD basis with density fitting, in SMD's continuum of water at 25 °C, with SMD18's radii for Br and I and at least 2 Å for each metal. Elements past Kr have def2's scalar-relativistic core potentials, and there is no other relativity, no spin–orbit coupling and no counterpoise correction. The second continuum is C-PCM, with 1.2 times the van der Waals radii (1.32 Å for H, and at least 2.4 Å for metals) and no surface tensions. The values in a vacuum are on the same structures. There most ions with two or more negative charges don't bind their last electrons, which only the basis holds in. CCSD(T) is a composite estimate of its basis limit in a vacuum, with ωB97M-V's solvation energy added: Hartree–Fock in quadruple zeta, MP2's correlation extrapolated from triple and quadruple zeta (both by PySCF), and Psi4's DLPNO-CCSD(T) less its local MP2 in triple zeta, with its normal cut-offs, but for a tight one on pairs and looser ones on triples. The bases are jun-cc-pV(n+d)Z for H, B to F and Al to Cl, cc-pwCVnZ for the d block, and aug-cc-pwCVnZ less its highest diffuse shell for the heavier p block, with core potentials from Cu on. The d block's outer cores and the heavier p block's d shells are correlated, and other cores are frozen. On 14 small reactions of ours, the local approximation was 0.014 eV (0.6% of their mean size) from canonical CCSD(T) on average, and at most 0.04 eV (3%), and bound every complex a little too weakly.", "charges_and_bond_orders": "Charges, Wiberg's bond orders (both in intrinsic atomic orbitals) and frontier levels are ωB97M-V's in SMD. Atoms are numbered by their lines in that point's own structure, and angles are in degrees.", "free_energies": "A free energy adds to each method's energy the zero-point and thermal terms of a rigid rotor and harmonic oscillator, with Grimme's free-rotor entropy for soft modes, at 1 mol/L. Each state is the lowest arrangement that was found for it, with no symmetry number or entropy of conformers, so values are for one bond. Changes of conformer and of hydrogen bonds, the moves of protons away from an intermediate's centre or within the reactants' and products' complexes, and a metal's uptake of water are all taken to be fast.", "barriers_and_rates": "The barrier is the largest rise in free energy along the path, from the separate reactants, their complex, or any intermediate that is reached before that rise's top. B3LYP-D4, with estimated thermal terms, judges which minima off the path are so reached. But where such a minimum seemed deep enough to raise the barrier, and its way in lay within about 30 kJ/mol of that top, ωB97M-V at 25 °C settles it for all methods. Every method's barrier is along the path that is lowest by ωB97M-V, which needn't be its own lowest. Rates are Eyring's, with no tunnelling or recrossing. The continuum is that of pure water at 25 °C at every temperature, which is a rough stand-in for a hot or concentrated bath, and its own entropy is counted in the energy. Bringing molecules together costs a gas's entropy here, so a barrier from the separate reactants probably grows too fast with temperature, by roughly 15 kJ/mol in 100 K, and these rates give no reliable activation energy."}, "known_errors": "These calculations missed their check against measurements, in every method. On 31 measured rates of molecules in water, ωB97M-V's barriers are 13 kJ/mol (17%) off on average, which is over a hundredfold in rate. It orders 49 of 53 clearly different pairs of molecules' rates rightly, but its differences are about as far off as the measured ones are large. Against 19 etch rates of Si, Ge and their compounds, each taken as one site's barrier, it's 27 kJ/mol (30%) off, and orders only 16 of 21 clear pairs rightly, so it doesn't predict selectivities. Its 22 activation energies are 30 kJ/mol (51%) too low on average. No molecule tested an oxidation, fluoride's attack on Si, or any bond of Si or Ge but Si–O, and nothing tested HfO₂, ZrO₂, a low-k film or any III–V compound but AlN. For Si–N bonds, ωB97M-V's barriers are 38 kJ/mol (40%) too low on average against six etch rates of silicon nitride, and they wrongly make it faster than silica in dilute HF. Water's own path also runs in such a bath, so a barrier above water's doesn't mean that this etchant slows the step. In our own tests, three new searches in place of the one, with an earlier and less thorough way of following them up, moved 102 barriers by 4 kJ/mol (6%) on average, 13 of them by over 10, and by at most 26. Converging and vibrating the structures again in a triple-zeta basis on every atom moved 21 smaller cases' barriers by 1.2 kJ/mol (1.4%) on average, and by at most 4. The forces leave out the grid's response. Adding it, on a finer grid, moved 34 structures' free energies by 0.3 kJ/mol on average (0.4% of a typical barrier), and by at most 3.", "separate_reactants": {"about": "The zero of every level is the cluster alone at 1 mol/L, and the etchant together with its waters at 1 mol/L, each in the continuum.", "cluster": {"centre": "Si2", "centre's_charge": 1.84, "centre's_neighbours": [{"atoms": "Si2–N5", "group": "N(Si)(Si), which leaves", "length_ang": 1.724, "bond_order": 0.73, "charge": -1.34, "hydrogen_bonds_accepted": 0}, {"atoms": "Si2–N1", "group": "NH₂", "length_ang": 1.697, "bond_order": 0.83, "charge": -1.05, "hydrogen_bonds_accepted": 0, "angle_from_the_leaving_atom": 110}, {"atoms": "Si2–O3", "group": "OH", "length_ang": 1.65, "bond_order": 0.74, "charge": -0.91, "hydrogen_bonds_accepted": 0, "angle_from_the_leaving_atom": 115}, {"atoms": "Si2–O4", "group": "OH", "length_ang": 1.653, "bond_order": 0.73, "charge": -0.9, "hydrogen_bonds_accepted": 0, "angle_from_the_leaving_atom": 102}], "highest_filled_eV": -9.826, "lowest_empty_eV": 0.737}, "etchant_with_its_waters": {"molecules": "H₃O⁺ + 3 H₂O", "highest_filled_eV": -12.24, "imaginary_modes_counted_as_real_per_cm": ["30i"]}}, "mechanism": "associative: the centre takes a new group, and the bond breaks afterwards", "lowest_path_found": [{"point": "the reactants' complex", "molecules": "Si₃H₁₁N₂O₂⁺ + 4 H₂O", "free_energy_at_25_C_kJ_per_mol": {"ωB97M-V": -5.8, "PBE0-D3(BJ)": -13.3, "r²SCAN-D4": -12.0, "LC-ωPBE-D3(BJ)": -4.9, "ωB97M-V in C-PCM": -13.8}, "energy_without_thermal_terms_by_ωB97M-V_kJ_per_mol": -86.3, "centre": "Si2", "centre's_charge": 1.87, "centre's_neighbours": [{"atoms": "Si2–N5", "group": "N(Si)(Si), which leaves", "length_ang": 1.696, "bond_order": 0.81, "charge": -1.34, "hydrogen_bonds_accepted": 0}, {"atoms": "Si2–N1", "group": "NH₃", "length_ang": 1.843, "bond_order": 0.53, "charge": -0.8, "hydrogen_bonds_accepted": 0, "angle_from_the_leaving_atom": 109}, {"atoms": "Si2–O3", "group": "OH", "length_ang": 1.612, "bond_order": 0.82, "charge": -0.91, "hydrogen_bonds_accepted": 0, "angle_from_the_leaving_atom": 109}, {"atoms": "Si2–O4", "group": "OH", "length_ang": 1.613, "bond_order": 0.82, "charge": -0.92, "hydrogen_bonds_accepted": 0, "angle_from_the_leaving_atom": 112}]}, {"point": "saddle 1", "what": "Between the two ends of its descents, Si2–O8 forms.", "unstable_mode_per_cm": "72i", "that_mode_mostly_changes": ["Si2–O8"], "free_energy_at_25_C_kJ_per_mol": {"ωB97M-V": 6.1, "PBE0-D3(BJ)": 9.1, "r²SCAN-D4": 5.9, "LC-ωPBE-D3(BJ)": 9.6, "ωB97M-V in C-PCM": 1.8}, "energy_without_thermal_terms_by_ωB97M-V_kJ_per_mol": -71.4, "centre": "Si2", "centre's_charge": 1.85, "centre's_neighbours": [{"atoms": "Si2–N5", "group": "N(Si)(Si), which leaves", "length_ang": 1.707, "bond_order": 0.76, "charge": -1.34, "hydrogen_bonds_accepted": 0}, {"atoms": "Si2–N1", "group": "NH₃", "length_ang": 1.864, "bond_order": 0.52, "charge": -0.77, "hydrogen_bonds_accepted": 0, "angle_from_the_leaving_atom": 104}, {"atoms": "Si2–O3", "group": "OH", "length_ang": 1.629, "bond_order": 0.79, "charge": -0.89, "hydrogen_bonds_accepted": 0, "angle_from_the_leaving_atom": 118}, {"atoms": "Si2–O4", "group": "OH", "length_ang": 1.613, "bond_order": 0.82, "charge": -0.91, "hydrogen_bonds_accepted": 0, "angle_from_the_leaving_atom": 115}, {"atoms": "Si2–O8", "group": "OH₂", "length_ang": 2.602, "bond_order": 0.12, "charge": -0.78, "hydrogen_bonds_accepted": 0, "angle_from_the_leaving_atom": 84}]}, {"point": "intermediate 1", "what": "an adduct", "molecules": "Si₃H₁₃N₂O₃⁺ + 3 H₂O", "free_energy_at_25_C_kJ_per_mol": {"ωB97M-V": -1.7, "PBE0-D3(BJ)": -0.7, "r²SCAN-D4": -3.7, "LC-ωPBE-D3(BJ)": -1.0, "ωB97M-V in C-PCM": -2.1}, "energy_without_thermal_terms_by_ωB97M-V_kJ_per_mol": -88.1, "centre": "Si2", "centre's_charge": 1.82, "centre's_neighbours": [{"atoms": "Si2–N5", "group": "N(Si)(Si), which leaves", "length_ang": 1.739, "bond_order": 0.69, "charge": -1.35, "hydrogen_bonds_accepted": 0}, {"atoms": "Si2–N1", "group": "NH₃", "length_ang": 1.944, "bond_order": 0.45, "charge": -0.76, "hydrogen_bonds_accepted": 0, "angle_from_the_leaving_atom": 95}, {"atoms": "Si2–O3", "group": "OH", "length_ang": 1.656, "bond_order": 0.75, "charge": -0.9, "hydrogen_bonds_accepted": 0, "angle_from_the_leaving_atom": 121}, {"atoms": "Si2–O4", "group": "OH", "length_ang": 1.645, "bond_order": 0.77, "charge": -0.91, "hydrogen_bonds_accepted": 0, "angle_from_the_leaving_atom": 115}, {"atoms": "Si2–O8", "group": "OH₂", "length_ang": 1.935, "bond_order": 0.39, "charge": -0.7, "hydrogen_bonds_accepted": 0, "angle_from_the_leaving_atom": 91}]}, {"point": "saddle 2", "what": "Between the two ends of its descents, H28 moves from O8 to O10.", "unstable_mode_per_cm": "490i", "that_mode_mostly_changes": ["O8–H28", "O10–H28"], "free_energy_at_25_C_kJ_per_mol": {"ωB97M-V": 5.4, "PBE0-D3(BJ)": 1.4, "r²SCAN-D4": -2.3, "LC-ωPBE-D3(BJ)": 1.7, "ωB97M-V in C-PCM": 6.7}, "energy_without_thermal_terms_by_ωB97M-V_kJ_per_mol": -68.4, "note": "By ωB97M-V, with the thermal terms, it lies under a neighbouring minimum, and so is no barrier from that side.", "centre": "Si2", "centre's_charge": 1.81, "centre's_neighbours": [{"atoms": "Si2–N5", "group": "N(Si)(Si), which leaves", "length_ang": 1.749, "bond_order": 0.69, "charge": -1.34, "hydrogen_bonds_accepted": 0}, {"atoms": "Si2–N1", "group": "NH₃", "length_ang": 1.983, "bond_order": 0.42, "charge": -0.76, "hydrogen_bonds_accepted": 0, "angle_from_the_leaving_atom": 93}, {"atoms": "Si2–O3", "group": "OH", "length_ang": 1.67, "bond_order": 0.72, "charge": -0.91, "hydrogen_bonds_accepted": 0, "angle_from_the_leaving_atom": 119}, {"atoms": "Si2–O4", "group": "OH", "length_ang": 1.656, "bond_order": 0.75, "charge": -0.92, "hydrogen_bonds_accepted": 0, "angle_from_the_leaving_atom": 119}, {"atoms": "Si2–O8", "group": "OH", "length_ang": 1.832, "bond_order": 0.48, "charge": -0.78, "hydrogen_bonds_accepted": 1, "angle_from_the_leaving_atom": 90}], "other_changing_bonds": [{"atoms": "O8–H28", "length_ang": 1.237, "bond_order": 0.39}, {"atoms": "O10–H28", "length_ang": 1.178, "bond_order": 0.45}]}, {"point": "intermediate 2", "what": "an adduct", "molecules": "Si₃H₁₂N₂O₃ + H₃O⁺ + 2 H₂O", "free_energy_at_25_C_kJ_per_mol": {"ωB97M-V": 8.5, "PBE0-D3(BJ)": 4.8, "r²SCAN-D4": 1.7, "LC-ωPBE-D3(BJ)": 5.6, "ωB97M-V in C-PCM": 11.4}, "energy_without_thermal_terms_by_ωB97M-V_kJ_per_mol": -69.5, "centre": "Si2", "centre's_charge": 1.82, "centre's_neighbours": [{"atoms": "Si2–N5", "group": "N(Si)(Si), which leaves", "length_ang": 1.755, "bond_order": 0.67, "charge": -1.35, "hydrogen_bonds_accepted": 0}, {"atoms": "Si2–N1", "group": "NH₃", "length_ang": 1.998, "bond_order": 0.41, "charge": -0.76, "hydrogen_bonds_accepted": 0, "angle_from_the_leaving_atom": 92}, {"atoms": "Si2–O3", "group": "OH", "length_ang": 1.673, "bond_order": 0.73, "charge": -0.91, "hydrogen_bonds_accepted": 0, "angle_from_the_leaving_atom": 121}, {"atoms": "Si2–O4", "group": "OH", "length_ang": 1.663, "bond_order": 0.73, "charge": -0.92, "hydrogen_bonds_accepted": 0, "angle_from_the_leaving_atom": 114}, {"atoms": "Si2–O8", "group": "OH", "length_ang": 1.797, "bond_order": 0.52, "charge": -0.82, "hydrogen_bonds_accepted": 1, "angle_from_the_leaving_atom": 92}]}, {"point": "saddle 3", "what": "Between the two ends of its descents, H22 moves from O10 to N5.", "unstable_mode_per_cm": "665i", "that_mode_mostly_changes": ["N5–H22", "O10–H22"], "free_energy_at_25_C_kJ_per_mol": {"ωB97M-V": 30.3, "PBE0-D3(BJ)": 24.3, "r²SCAN-D4": 16.5, "LC-ωPBE-D3(BJ)": 26.7, "ωB97M-V in C-PCM": 29.3}, "energy_without_thermal_terms_by_ωB97M-V_kJ_per_mol": -55.3, "centre": "Si2", "centre's_charge": 1.81, "centre's_neighbours": [{"atoms": "Si2–N5", "group": "N(Si)(Si), which leaves", "length_ang": 1.865, "bond_order": 0.55, "charge": -1.24, "hydrogen_bonds_accepted": 1}, {"atoms": "Si2–N1", "group": "NH₃", "length_ang": 2.042, "bond_order": 0.41, "charge": -0.77, "hydrogen_bonds_accepted": 0, "angle_from_the_leaving_atom": 178}, {"atoms": "Si2–O3", "group": "OH", "length_ang": 1.677, "bond_order": 0.68, "charge": -0.86, "hydrogen_bonds_accepted": 1, "angle_from_the_leaving_atom": 90}, {"atoms": "Si2–O4", "group": "OH", "length_ang": 1.671, "bond_order": 0.7, "charge": -0.87, "hydrogen_bonds_accepted": 1, "angle_from_the_leaving_atom": 93}, {"atoms": "Si2–O8", "group": "OH", "length_ang": 1.663, "bond_order": 0.72, "charge": -0.89, "hydrogen_bonds_accepted": 0, "angle_from_the_leaving_atom": 92}], "other_changing_bonds": [{"atoms": "N5–H22", "length_ang": 1.401, "bond_order": 0.33}, {"atoms": "O10–H22", "length_ang": 1.149, "bond_order": 0.49}]}, {"point": "intermediate 3", "what": "an adduct", "molecules": "Si₃H₁₃N₂O₃⁺ + 3 H₂O", "free_energy_at_25_C_kJ_per_mol": {"ωB97M-V": -10.5, "PBE0-D3(BJ)": -7.1, "r²SCAN-D4": -11.5, "LC-ωPBE-D3(BJ)": -10.6, "ωB97M-V in C-PCM": -16.6}, "energy_without_thermal_terms_by_ωB97M-V_kJ_per_mol": -100.0, "centre": "Si2", "centre's_charge": 1.83, "centre's_neighbours": [{"atoms": "Si2–N5", "group": "NH(Si)(Si), which leaves", "length_ang": 1.981, "bond_order": 0.44, "charge": -1.09, "hydrogen_bonds_accepted": 0}, {"atoms": "Si2–N1", "group": "NH₃", "length_ang": 1.961, "bond_order": 0.45, "charge": -0.77, "hydrogen_bonds_accepted": 0, "angle_from_the_leaving_atom": 177}, {"atoms": "Si2–O3", "group": "OH", "length_ang": 1.671, "bond_order": 0.68, "charge": -0.87, "hydrogen_bonds_accepted": 1, "angle_from_the_leaving_atom": 87}, {"atoms": "Si2–O4", "group": "OH", "length_ang": 1.636, "bond_order": 0.78, "charge": -0.93, "hydrogen_bonds_accepted": 0, "angle_from_the_leaving_atom": 95}, {"atoms": "Si2–O8", "group": "OH", "length_ang": 1.659, "bond_order": 0.72, "charge": -0.89, "hydrogen_bonds_accepted": 0, "angle_from_the_leaving_atom": 86}]}, {"point": "saddle 4", "what": "Between the two ends of its descents, Si2–N5 breaks.", "unstable_mode_per_cm": "184i", "that_mode_mostly_changes": ["Si2–N5"], "free_energy_at_25_C_kJ_per_mol": {"ωB97M-V": -3.6, "PBE0-D3(BJ)": -0.4, "r²SCAN-D4": -5.1, "LC-ωPBE-D3(BJ)": 0.6, "ωB97M-V in C-PCM": -9.4}, "energy_without_thermal_terms_by_ωB97M-V_kJ_per_mol": -85.9, "centre": "Si2", "centre's_charge": 1.87, "centre's_neighbours": [{"atoms": "Si2–N5", "group": "NH(Si)(Si), which leaves", "length_ang": 2.387, "bond_order": 0.22, "charge": -1.13, "hydrogen_bonds_accepted": 0}, {"atoms": "Si2–N1", "group": "NH₃", "length_ang": 1.889, "bond_order": 0.5, "charge": -0.78, "hydrogen_bonds_accepted": 0, "angle_from_the_leaving_atom": 177}, {"atoms": "Si2–O3", "group": "OH", "length_ang": 1.627, "bond_order": 0.76, "charge": -0.92, "hydrogen_bonds_accepted": 0, "angle_from_the_leaving_atom": 84}, {"atoms": "Si2–O4", "group": "OH", "length_ang": 1.628, "bond_order": 0.77, "charge": -0.91, "hydrogen_bonds_accepted": 0, "angle_from_the_leaving_atom": 81}, {"atoms": "Si2–O9", "group": "OH", "length_ang": 1.637, "bond_order": 0.77, "charge": -0.89, "hydrogen_bonds_accepted": 0, "angle_from_the_leaving_atom": 87}]}, {"point": "the products' complex", "molecules": "SiH₆NO₃⁺ + Si₂H₇N + 3 H₂O", "free_energy_at_25_C_kJ_per_mol": {"ωB97M-V": -24.4, "PBE0-D3(BJ)": -31.7, "r²SCAN-D4": -34.7, "LC-ωPBE-D3(BJ)": -22.4, "ωB97M-V in C-PCM": -27.2}, "energy_without_thermal_terms_by_ωB97M-V_kJ_per_mol": -102.5, "centre": "Si2", "centre's_charge": 1.95, "centre's_neighbours": [{"atoms": "Si2–N5", "group": "NH(Si)(Si), which leaves", "length_ang": 5.221, "bond_order": 0, "charge": -1.17, "hydrogen_bonds_accepted": 1}, {"atoms": "Si2–N1", "group": "NH₃", "length_ang": 1.836, "bond_order": 0.53, "charge": -0.81, "hydrogen_bonds_accepted": 0}, {"atoms": "Si2–O3", "group": "OH", "length_ang": 1.619, "bond_order": 0.79, "charge": -0.9, "hydrogen_bonds_accepted": 0}, {"atoms": "Si2–O4", "group": "OH", "length_ang": 1.607, "bond_order": 0.82, "charge": -0.93, "hydrogen_bonds_accepted": 0}, {"atoms": "Si2–O9", "group": "OH", "length_ang": 1.605, "bond_order": 0.83, "charge": -0.93, "hydrogen_bonds_accepted": 0}]}], "barrier": {"at_25_C_kJ_per_mol": {"ωB97M-V": 36.1, "PBE0-D3(BJ)": 37.6, "r²SCAN-D4": 28.5, "LC-ωPBE-D3(BJ)": 31.5, "ωB97M-V in C-PCM": 43.1}, "range_over_the_methods_kJ_per_mol": 14.6, "that_range_as_percent_of_ωB97M-V's_barrier": 40, "by_ωB97M-V_it_runs": "from the reactants' complex to saddle 3", "its_parts_by_ωB97M-V_kJ_per_mol": {"energy_in_a_vacuum": 77.0, "the_continuum": -46.0, "zero_point_energy": -2.2, "thermal_enthalpy": -4.9, "minus_T_times_entropy": 12.2}, "the_same_rise_by_the_structures'_B3LYP-D4_kJ_per_mol": 59.7}, "rates": [{"celsius": 25, "barrier_by_ωB97M-V_kJ_per_mol": 36.1, "log10_of_the_rate_per_second_with_1_mol_per_L_of_etchant": {"ωB97M-V": 6.5, "PBE0-D3(BJ)": 6.2, "r²SCAN-D4": 7.8, "LC-ωPBE-D3(BJ)": 7.3, "ωB97M-V in C-PCM": 5.2}, "log10_of_the_dilute_rate_constant_from_the_separate_reactants_by_ωB97M-V_L_per_mol_s": 7.5}, {"celsius": 80, "barrier_by_ωB97M-V_kJ_per_mol": 43.5, "log10_of_the_rate_per_second_with_1_mol_per_L_of_etchant": {"ωB97M-V": 6.4, "PBE0-D3(BJ)": 7.1, "r²SCAN-D4": 8.4, "LC-ωPBE-D3(BJ)": 7.0, "ωB97M-V in C-PCM": 6.2}}, {"celsius": 160, "barrier_by_ωB97M-V_kJ_per_mol": 62.6, "log10_of_the_rate_per_second_with_1_mol_per_L_of_etchant": {"ωB97M-V": 5.4, "PBE0-D3(BJ)": 6.1, "r²SCAN-D4": 7.1, "LC-ωPBE-D3(BJ)": 5.8, "ωB97M-V in C-PCM": 5.5}}], "net_reaction": {"about": "That bond's reaction with the neutral reagent, between separate molecules in the continuum with no explicit water, each at 1 mol/L but for water, which is pure. Against eight measured equilibria, ωB97M-V's net reactions are 28 kJ/mol (109%) too favourable for the four in which HF replaces a borate's OH, and 6 (47%) off on average for the rest.", "smiles": "N[Si](O)(O)N([SiH3])[SiH3] + O >> N[Si](O)(O)O + [SiH3]N[SiH3]", "free_energy_at_25_C_kJ_per_mol": {"ωB97M-V": -40.0, "PBE0-D3(BJ)": -37.6, "r²SCAN-D4": -43.7, "LC-ωPBE-D3(BJ)": -34.6, "CCSD(T)": -39.9, "ωB97M-V in C-PCM": -42.3}, "energy_without_thermal_terms_by_ωB97M-V_kJ_per_mol": -19.4}, "other_saddles_or_held_points": {"about": "These are the structures' own B3LYP-D4 energies, with no thermal terms, above the reactants' complex. None is on the paths above.", "list": [{"between": ["intermediate 3", "intermediate 1"], "is_a_saddle": true, "energy_kJ_per_mol": 82.8, "changing_bonds_ang": ["N–H 1.32", "O–H 1.21"]}]}, "starts_in_the_search": 10729, "series": ["Si–N(SiH₃)₂, with NH₂ or OH on the centre, in which what changes is the number of OH groups on the centre", "Si(NH₂)(OH)₂–N(SiH₃)₂ with each etchant"], "structures_ang": {"the separate cluster": ["N -1.350 0.827 1.599", "Si -0.063 -0.157 1.097", "O -0.504 -1.651 1.643", "O 1.455 0.200 1.646", "N 0.132 -0.035 -0.611", "Si -1.292 -0.124 -1.620", "Si 1.706 0.233 -1.321", "H -1.839 0.652 2.474", "H -1.383 1.812 1.344", "H 0.151 -2.362 1.593", "H 1.636 0.141 2.595", "H -2.321 -0.958 -0.956", "H -0.936 -0.737 -2.922", "H -1.872 1.218 -1.885", "H 1.525 0.271 -2.794", "H 2.655 -0.857 -0.986", "H 2.299 1.524 -0.896"], "the reactants' complex": ["N -0.976 -0.770 1.296", "Si 0.396 -0.739 0.067", "O -0.338 -0.634 -1.364", "O 1.317 0.498 0.540", "N 1.234 -2.212 0.140", "Si 1.118 -3.366 -1.183", "Si 2.279 -2.593 1.500", "O 0.141 2.846 0.945", "O -2.315 1.675 0.785", "O -1.762 1.529 -1.889", "O 0.032 3.538 -1.739", "H -1.605 -1.572 1.163", "H -1.568 0.094 1.219", "H -0.887 0.164 -1.619", "H 0.928 1.399 0.731", "H -0.277 -3.830 -1.363", "H 1.980 -4.512 -0.808", "H 1.609 -2.784 -2.453", "H 2.046 -3.993 1.926", "H 3.709 -2.433 1.143", "H 1.938 -1.671 2.608", "H -2.331 1.556 -2.673", "H 0.373 3.387 1.715", "H -0.803 2.577 1.059", "H -0.644 -0.814 2.269", "H -2.351 1.673 -0.201", "H -3.189 1.953 1.097", "H -1.125 2.290 -1.968", "H 0.192 3.407 -0.776", "H 0.879 3.339 -2.167"], "saddle 1": ["N -1.298 0.896 -2.782", "Si -0.187 0.550 -1.326", "O 1.144 1.164 -2.037", "O -1.028 1.405 -0.247", "N -0.283 -1.143 -1.135", "Si -1.711 -1.828 -0.375", "Si 1.025 -2.242 -1.527", "O 1.661 0.381 0.497", "O -0.708 1.361 2.397", "O 0.632 -1.015 2.718", "O 1.616 2.804 1.912", "H -1.331 1.897 -3.017", "H -0.986 0.409 -3.631", "H 1.965 1.090 -1.525", "H -0.881 1.363 0.739", "H -2.928 -1.199 -0.943", "H -1.703 -3.282 -0.664", "H -1.708 -1.628 1.093", "H 0.553 -3.260 -2.497", "H 1.481 -2.949 -0.304", "H 2.149 -1.483 -2.114", "H 1.204 -1.153 3.490", "H 1.365 -0.208 1.222", "H 0.128 -1.838 2.621", "H -2.272 0.608 -2.621", "H -1.508 1.482 2.930", "H 1.450 3.579 1.355", "H -0.333 0.483 2.645", "H 0.727 2.499 2.195", "H 1.765 1.257 0.931"], "intermediate 1": ["N -1.222 0.823 -2.569", "Si -0.045 0.517 -1.052", "O 1.130 1.268 -1.945", "O -1.129 1.316 -0.108", "N -0.217 -1.214 -1.087", "Si -1.687 -1.943 -0.497", "Si 1.100 -2.264 -1.537", "O 1.249 0.381 0.380", "O -0.660 1.609 2.587", "O 0.496 -0.924 2.592", "O 1.733 2.628 1.662", "H -1.310 1.822 -2.785", "H -0.872 0.368 -3.418", "H 2.023 1.291 -1.572", "H -0.963 1.428 0.858", "H -2.876 -1.339 -1.149", "H -1.626 -3.390 -0.817", "H -1.840 -1.790 0.972", "H 0.669 -3.210 -2.597", "H 1.574 -3.069 -0.382", "H 2.224 -1.443 -2.043", "H 1.206 -1.199 3.193", "H 0.989 -0.198 1.149", "H -0.091 -1.694 2.515", "H -2.174 0.476 -2.420", "H -1.376 1.827 3.202", "H 1.647 3.431 1.126", "H -0.356 0.704 2.821", "H 0.872 2.532 2.128", "H 1.535 1.256 0.793"], "saddle 2": ["N 1.768 -0.740 -2.400", "Si 0.360 -1.030 -1.035", "O -0.206 -2.177 -2.109", "O 1.607 -1.359 0.004", "N -0.234 0.611 -1.151", "Si -1.950 0.884 -1.321", "Si 0.771 2.023 -1.038", "O -0.961 -1.436 0.168", "O 1.427 -1.416 2.836", "O -0.999 -0.416 2.353", "O -1.246 2.220 2.471", "H 2.516 -0.102 -2.110", "H 1.388 -0.386 -3.283", "H -1.048 -2.602 -1.894", "H 1.424 -1.473 0.959", "H -2.670 0.972 -0.027", "H -2.572 -0.176 -2.147", "H -2.114 2.193 -2.008", "H 0.165 3.004 -0.099", "H 2.112 1.640 -0.537", "H 0.934 2.708 -2.348", "H -1.068 0.586 2.351", "H -0.100 -0.665 2.698", "H 1.427 -2.252 3.331", "H 2.231 -1.628 -2.620", "H -1.119 -2.379 0.337", "H -0.809 2.700 1.748", "H -1.008 -0.870 1.266", "H 2.156 -0.897 3.214", "H -2.183 2.461 2.391"], "intermediate 2": ["N 1.508 -0.801 -2.654", "Si 0.233 -1.090 -1.143", "O -0.489 -2.144 -2.224", "O 1.587 -1.473 -0.256", "N -0.195 0.612 -1.111", "Si -1.822 1.113 -1.453", "Si 0.936 1.778 -0.494", "O -0.956 -1.489 0.144", "O 1.698 -1.112 2.589", "O -0.834 -0.457 2.368", "O -1.403 2.090 2.402", "H 1.023 -0.458 -3.488", "H 1.974 -1.673 -2.923", "H -1.321 -2.540 -1.928", "H 1.497 -1.520 0.716", "H -1.818 2.316 -2.323", "H -2.584 1.469 -0.224", "H -2.544 0.020 -2.143", "H 0.287 3.112 -0.547", "H 1.337 1.498 0.906", "H 2.177 1.812 -1.313", "H -1.039 0.535 2.370", "H 0.136 -0.596 2.585", "H 1.916 -1.787 3.252", "H 2.249 -0.129 -2.443", "H -1.087 -2.434 0.318", "H -1.835 2.344 3.234", "H -0.934 -0.869 1.367", "H 2.362 -0.412 2.705", "H -2.057 2.285 1.711"], "saddle 3": ["N 1.065 -2.255 -1.757", "Si 0.053 -0.694 -0.916", "O -0.566 -1.777 0.206", "O 1.523 0.028 -0.586", "N -0.917 0.687 -0.124", "Si -0.883 2.232 -0.999", "Si -2.558 0.224 0.378", "O -0.684 -0.433 -2.384", "O 2.442 1.920 1.190", "O 0.130 1.166 2.151", "O 0.228 -1.348 2.869", "H 0.437 -2.984 -2.116", "H 1.651 -1.974 -2.552", "H -0.501 -2.731 0.054", "H 2.333 -0.386 -0.916", "H -2.000 2.320 -1.969", "H 0.405 2.396 -1.704", "H -1.037 3.323 -0.006", "H -2.541 -0.363 1.734", "H -3.353 1.479 0.426", "H -3.200 -0.697 -0.585", "H -0.326 0.957 1.117", "H -0.425 -0.945 -3.162", "H 2.207 1.332 0.435", "H 1.692 -2.723 -1.093", "H 2.433 2.821 0.830", "H 0.255 0.249 2.556", "H 1.114 -1.716 3.016", "H 1.046 1.531 1.944", "H -0.028 -1.636 1.964"], "intermediate 3": ["N 0.849 -2.534 -1.748", "Si 0.084 -0.909 -0.963", "O -0.535 -1.766 0.330", "O 1.606 -0.317 -0.858", "N -0.787 0.695 -0.192", "Si -0.838 2.094 -1.343", "Si -2.416 0.334 0.525", "O -0.860 -0.641 -2.300", "O 0.502 -1.187 2.885", "O 0.585 1.459 2.289", "O 2.301 2.027 0.273", "H 1.368 -2.328 -2.610", "H 1.524 -2.976 -1.115", "H -0.563 -2.734 0.303", "H 1.838 0.558 -0.451", "H -0.816 3.316 -0.511", "H -2.108 2.014 -2.090", "H 0.333 2.052 -2.235", "H -3.135 1.632 0.558", "H -3.136 -0.604 -0.352", "H -2.243 -0.166 1.898", "H -0.223 0.996 0.632", "H -0.766 -1.192 -3.090", "H 0.148 -1.458 2.009", "H 0.158 -3.254 -1.989", "H 0.103 1.993 2.937", "H 0.593 0.530 2.636", "H 3.243 2.026 0.500", "H 1.375 -1.604 2.943", "H 1.820 1.944 1.130"], "saddle 4": ["N 2.221 -0.623 -0.085", "Si 0.489 -0.525 -0.829", "O -0.151 -1.829 -0.095", "O 0.103 0.970 -0.313", "N -1.670 -0.318 -1.826", "Si -2.849 -0.895 -0.626", "Si -1.894 1.333 -2.440", "O 1.974 0.000 2.757", "O 1.062 -0.760 -2.344", "O 1.482 2.412 1.526", "O 0.036 -1.913 2.553", "H 2.853 0.093 -0.463", "H 2.661 -1.528 -0.283", "H -0.100 -1.890 0.903", "H -1.663 -0.986 -2.608", "H -2.917 -2.369 -0.668", "H -4.187 -0.349 -0.980", "H -2.492 -0.384 0.712", "H -0.637 1.841 -3.026", "H -2.359 2.179 -1.320", "H -2.939 1.319 -3.495", "H 0.921 3.096 1.927", "H 0.667 1.482 0.318", "H 2.685 0.007 3.415", "H 2.228 -0.506 0.947", "H -0.790 -1.628 2.974", "H 0.473 -0.851 -3.104", "H 2.278 2.880 1.225", "H 0.689 -1.198 2.746", "H 1.823 0.938 2.500"], "the products' complex": ["N -3.013 0.858 -0.749", "Si -1.750 0.382 -1.994", "O -2.408 0.556 -3.463", "O -0.598 1.496 -1.881", "N 2.780 -0.140 0.548", "Si 2.703 -0.712 2.199", "Si 2.550 -1.128 -0.879", "O -1.520 0.675 1.654", "O -1.392 -1.149 -1.666", "O -1.178 -1.909 0.830", "O 0.659 1.768 0.436", "H -3.380 1.807 -0.902", "H -2.603 0.843 0.218", "H -3.004 -0.122 -3.818", "H 3.499 0.581 0.416", "H 3.934 -1.431 2.620", "H 1.552 -1.640 2.290", "H 2.503 0.448 3.098", "H 2.085 -0.276 -1.999", "H 1.529 -2.144 -0.542", "H 3.801 -1.813 -1.297", "H -0.287 -2.226 1.044", "H -0.087 1.629 -1.031", "H -1.763 1.007 2.531", "H -3.825 0.226 -0.740", "H 1.026 2.641 0.644", "H -1.269 -1.479 -0.720", "H -1.261 -1.038 1.288", "H 1.417 1.130 0.484", "H -0.702 1.158 1.383"]}, "run_times": ["search by a learned potential (OrbMol-v2) plus a model of solvation (30 atoms): 963 s on 32 vCPUs (AMD EPYC).", "convergence of saddles, with the descents to their ends, by B3LYP-D4 in C-PCM water, in PySCF, 5 runs (30 atoms): 607 to 803 s each on 8 vCPUs (AMD EPYC, Intel Xeon).", "relaxation of the lowest candidates by B3LYP-D4 in C-PCM water, in PySCF, 6 runs (17 to 30 atoms): 175 to 800 s each on 8 vCPUs (AMD EPYC, Intel Xeon).", "vibrations by B3LYP-D4 in C-PCM water, in PySCF, 9 runs (30 atoms): 386 to 757 s each on 32 vCPUs (AMD EPYC).", "search by a learned potential (OrbMol-v2) plus a model of solvation, 2 runs (13 to 17 atoms): 276 to 310 s each on 16 vCPUs (AMD EPYC).", "vibrations by B3LYP-D4 in C-PCM water, in PySCF (17 atoms): 204 s on 16 vCPUs (AMD EPYC).", "relaxation of the lowest candidates by B3LYP-D4 in C-PCM water, in PySCF, 4 runs (3 to 13 atoms): 17 to 107 s each on 4 vCPUs (AMD EPYC).", "vibrations by B3LYP-D4 in C-PCM water, in PySCF, 4 runs (3 to 13 atoms): 7 to 149 s each on 4 vCPUs (AMD EPYC, Intel Xeon).", "search by a learned potential (OrbMol-v2) plus a model of solvation, 3 runs (3 to 10 atoms): 10 to 237 s each on 4 vCPUs (AMD EPYC).", "def2-TZVPD single points in PySCF, in four functionals in SMD water, and in ωB97M-V also in C-PCM and a vacuum, 14 runs (3 to 30 atoms): 18 to 1,551 s each on 4 vCPUs (AMD EPYC, Intel Xeon)."]}